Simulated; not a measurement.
{"formula": "C24H24Cu2N6O12", "space_group": "P-1", "property": "relaxed structure and formation energy", "method": {"name": "r²SCAN+rVV10", "program": "dft", "known_error": "On molecular and organic crystals with hydrogen in our tests, none with a Hubbard U, it put 14 formation energies 0.1 eV per atom below their measured enthalpies, and made volumes 5% too small, on average. Its competing phases and elements may have used any of our builds. Put on one zero, their energies agreed within 0.13 meV per atom in nine of ten, but about one magnetic run in fifty ended in another state."}, "notes": ["The hull is built from a list of measured and predicted phases of these elements, in the same method. Most of those were relaxed by a learned potential and then loosely by DFT, which in a few left the potential's cell as it was.", "In our tests the cohesive energies of 22 transition metals missed by 0.4 eV per atom on average, and a compound carries its elements' errors in proportion.", "The formation energy leaves out zero-point energy, which matters with so much hydrogen.", "The cohesive energy is relative to free atoms, and not to free molecules.", "An organic compound can lie far above the hull and still keep, since its bonds change only over high barriers.", "The groups are judged by their atoms' distances, and leave out bonds to metals.", "A label such as N1 counts that element's sites, in the structure's order.", "The formation energy is relative to N₂ molecules, H₂ molecules, fcc Cu, graphite and O₂ molecules.", "Our list of phases has no other structure of this formula, so none was compared.", "r²SCAN binds monovalent Cu in oxides too weakly against divalent Cu and the metal, by about 0.1 eV for each Cu atom in our test against measurement. So it makes Cu₂O unstable against CuO and Cu, though the real one is stable.", "Without a U, the gap in r²SCAN+rVV10 of a compound with moments on an open d shell can be several times too narrow.", "r²SCAN+rVV10 can choose the wrong magnetic order, or give one to a crystal that really has none."], "caution": "Some of these results are doubtful; see the notes after them.", "values": {"formation_energy_eV_per_atom": -0.294, "energy_above_hull_meV_per_atom": 309, "cohesive_energy_eV_per_atom": 4.89, "band_gap_eV": 1.95, "gap_is_direct": true, "least_direct_gap_eV": 1.95, "density_g_per_cm3": 1.96, "volume_Å3_per_atom": 8.92, "magnetic_order": "antiferromagnetic", "kind_of_order_is_decided_in_this_method": true, "net_moment_μB_per_formula_unit": 0.0, "covalent_groups_of_non_metals_per_formula_unit": {"NO3": 2, "C10H8N2": 2, "C4H4O4": 1, "H2O": 2}, "dimensions_of_bonding": 0, "is_polar": false, "nearest_neighbours_Å": {"H–O": 0.99, "H–C": 1.08, "N–O": 1.24, "C–O": 1.25, "N–C": 1.33, "Cu–O": 1.94}, "neighbours": {"N1": "3 O (1 at 1.24, 1 at 1.26 and 1 at 1.27 Å)", "N2 and N3": "2 C at 1.33 to 1.35 Å (119 to 120° apart) and 1 Cu at 1.98 to 1.99 Å", "H1, H2, H3, H4, H5, H8, H9, H10, H11 and H12": "1 C at 1.08 to 1.10 Å", "H6 and H7": "1 O at 0.99 to 1.01 Å, facing 1 O at 1.56 to 1.71 Å (O–H···O 161 to 166°)", "Cu": "4 O (2 at 1.94 to 1.96 and 2 at 2.49 to 2.56 Å) and 2 N at 1.98 and 1.99 Å [CuO₄N₂ octahedron, uneven bonds, angles 82 to 99°]", "C1": "2 H at 1.09 and 1.10 Å (106° apart) and 2 C at 1.51 Å (C–C–C 114°)", "C2": "2 O at 1.25 and 1.28 Å (125° apart) and 1 C at 1.51 Å", "C3, C4, C5, C6, C7 and C11": "1 H at 1.08 Å and 2 C at 1.38 to 1.39 Å (C–C–C 119°)", "C8 and C9": "1 N at 1.35 Å and 2 C at 1.39 to 1.46 Å", "C10 and C12": "1 H at 1.08 Å, 1 N at 1.33 to 1.34 Å and 1 C at 1.39 Å (N–C–C 122°)", "O1 and O4": "1 N at 1.24 to 1.27 Å", "O2": "1 C at 1.25 Å", "O3": "1 N at 1.26 Å and 1 Cu at 2.49 Å (N–O–Cu 110°)", "O5": "2 H at 0.99 and 1.01 Å (110° apart) and 2 Cu at 1.96 and 2.56 Å (Cu–O–Cu 96°)", "O6": "1 C at 1.28 Å and 1 Cu at 1.94 Å (C–O–Cu 129°)"}, "shortest_distances_of_other_pairs_Å": {"Cu–C": 2.81, "Cu–Cu": 3.38}, "lowest_mixture_of_other_formulas": [{"formula": "NH4HCO3", "space_group": "Pccn", "share_of_atoms": 0.441, "formation_energy_eV_per_atom": -0.965, "structure_is_from": "the Materials Project"}, {"formula": "C", "share_of_atoms": 0.287}, {"formula": "NH4CH2O2N", "space_group": "Ibam", "share_of_atoms": 0.243, "formation_energy_eV_per_atom": -0.731, "structure_is_from": "the Materials Project"}, {"formula": "Cu", "share_of_atoms": 0.029}], "energy_above_that_mixture_meV_per_atom": 309}, "structure": {"cell": {"a": 6.805, "b": 9.641, "c": 10.166, "alpha": 72.27, "beta": 76, "gamma": 76.29}, "sites": [["N", "2i", 0.0012, 0.2411, 0.2649], ["N", "2i", 0.439, 0.3448, 0.3317], ["N", "2i", 0.5, 0.3848, 0.7904], ["H", "2i", 0.0133, 0.9992, 0.8471], ["H", "2i", 0.1106, 0.2203, 0.6975], ["H", "2i", 0.1562, 0.4803, 0.6008], ["H", "2i", 0.2108, 0.0282, 0.9118], ["H", "2i", 0.1871, 0.6956, 0.4986], ["H", "2i", 0.2145, 0.3879, 0.0833], ["H", "2i", 0.1764, 0.5634, 0.0791], ["H", "2i", 0.2261, 0.9494, 0.3575], ["H", "2i", 0.2724, 0.0404, 0.5506], ["H", "2i", 0.3639, 0.2385, 0.963], ["H", "2i", 0.4574, 0.9846, 0.1234], ["H", "2i", 0.4934, 0.1323, 0.3155], ["Cu", "2i", 0.3967, 0.5697, 0.8527], ["C", "2i", 0.078, 0.9728, 0.9424], ["C", "2i", 0.1534, 0.8073, 0.9784], ["C", "2i", 0.2016, 0.2543, 0.5937], ["C", "2i", 0.2263, 0.4009, 0.5397], ["C", "2i", 0.2804, 0.7136, 0.3945], ["C", "2i", 0.2943, 0.1545, 0.5134], ["C", "2i", 0.3071, 0.8555, 0.3171], ["C", "2i", 0.3449, 0.4434, 0.4068], ["C", "2i", 0.3754, 0.5958, 0.3368], ["C", "2i", 0.4144, 0.2039, 0.3831], ["C", "2i", 0.4342, 0.8747, 0.1861], ["C", "2i", 0.4684, 0.2485, 0.8631], ["O", "2i", 0.0587, 0.8632, 0.6393], ["O", "2i", 0.0715, 0.7241, 0.0878], ["O", "2i", 0.0883, 0.6272, 0.7414], ["O", "2i", 0.1553, 0.2169, 0.1709], ["O", "2i", 0.276, 0.4789, 0.0463], ["O", "2i", 0.3024, 0.7646, 0.8865]], "relaxed_in": "r²SCAN+rVV10", "before_relaxation": {"source": "a measured one from the Crystallography Open Database", "space_group": "P-1", "cell": {"a": 7.064, "b": 9.841, "c": 10.489, "alpha": 72.08, "beta": 73.18, "gamma": 74.63}, "sites": [["N", "2i", 0.0009, 0.2408, 0.2587], ["N", "2i", 0.4366, 0.3462, 0.3314], ["N", "2i", 0.4983, 0.3902, 0.789], ["H", "2i", 0.0358, 0.9999, 0.8624], ["H", "2i", 0.1236, 0.2322, 0.6809], ["H", "2i", 0.1691, 0.4731, 0.5896], ["H", "2i", 0.1956, 0.017, 0.9299], ["H", "2i", 0.2044, 0.6974, 0.4837], ["H", "2i", 0.216, 0.4122, 0.0872], ["H", "2i", 0.2277, 0.5473, 0.0926], ["H", "2i", 0.2502, 0.9297, 0.3535], ["H", "2i", 0.2737, 0.0674, 0.5451], ["H", "2i", 0.3771, 0.2425, 0.9474], ["H", "2i", 0.4644, 0.9575, 0.1392], ["H", "2i", 0.4726, 0.1405, 0.3309], ["Cu", "2i", 0.3957, 0.5733, 0.8534], ["C", "2i", 0.0819, 0.971, 0.9472], ["C", "2i", 0.1552, 0.8091, 0.9805], ["C", "2i", 0.2011, 0.2613, 0.5927], ["C", "2i", 0.2284, 0.4044, 0.5383], ["C", "2i", 0.2851, 0.7113, 0.395], ["C", "2i", 0.2922, 0.1633, 0.5121], ["C", "2i", 0.3153, 0.849, 0.3184], ["C", "2i", 0.3446, 0.4428, 0.4075], ["C", "2i", 0.3777, 0.594, 0.3368], ["C", "2i", 0.4098, 0.2077, 0.3834], ["C", "2i", 0.4415, 0.8655, 0.1909], ["C", "2i", 0.4648, 0.2546, 0.8612], ["O", "2i", 0.0605, 0.8589, 0.6476], ["O", "2i", 0.0743, 0.7291, 0.0882], ["O", "2i", 0.0946, 0.6289, 0.7503], ["O", "2i", 0.1602, 0.2181, 0.1696], ["O", "2i", 0.2776, 0.4831, 0.0461], ["O", "2i", 0.3047, 0.765, 0.8877]]}}, "measured": ["Measured at an unlisted temperature: a = 7.064 Å, b = 9.841 Å, c = 10.489 Å, α = 72.08°, β = 73.18° and γ = 74.63° (Ghoshal et al., Dalton transactions, 2004; COD 7014124). The relaxed volume is 6.9% smaller. In the measured cell, the relaxed fractional coordinates put every atom but H within 0.13 Å of its measured place, and every H within 0.41 Å. A measured place of H is often rough, above all where it was found with X-rays, which hardly see H and put it too near the atom that it is bonded to."], "notes_on_the_results": {"notes": ["DFT reaches this structure both by itself and after a learned potential has taken the relaxation's first steps. No distortion of lower symmetry was looked for, except any that an order of spins or orbitals brings, so the crystal may be unstable against one.", "The lowest orders that were compared lie within 1 meV per magnetic atom of each other, so in this method the crystal would order only below about 10 K, if at all, unless other pairs of spins couple more strongly.", "Some of its opposed spins lie within one molecule or ion, so they may only be paired there, with no long-range order.", "Its volume ends 7% smaller than in the measured structure from which it began. The calculation leaves out thermal and zero-point expansion.", "Through its 3 O, N1 shares a corner with 1 Cu. Through its 4 O, Cu shares an edge with 1 Cu, and a corner with 1 N. That count leaves out C.", "The strongest bonds, judged by their lengths, form separate Cu₂C₂₄O₁₂N₆H₂₄ groups, and the shortest contact between those is H–O at 1.71 Å. Between atoms other than H it is Cu–O at 2.56 Å.", "The band gap is direct, at the zone-boundary point k = (0.5, 0, 0). The valence bands are as high at the zone-boundary point k = (0, 0.5, 0), to within 0.01 eV. The conduction bands are as low at the zone-boundary point k = (0, 0, 0.5), to within 0.01 eV. Here k is in the reciprocal axes of the conventional cell."]}, "run_times": {"relaxation_and_ground_state": ["The learned potential PET-MAD, first guess at the structure, which DFT may not use (68 atoms): 62 s on 4 vCPUs (AMD EPYC).", "r²SCAN+rVV10 single point, 24 runs: from 7 s (68 atoms, 12 k-points, spin-polarised, light settings) to 29 s (136 atoms, 6 k-points, spin-polarised, light settings) on 16 vCPUs, summing to 6.5 min.", "r²SCAN+rVV10 relaxation, 5 runs (68 atoms, spin-polarised): from 39 s (18 k-points, 2 steps) to 2.1 min (18 k-points, 13 steps) on 16 vCPUs, summing to 7.3 min.", "r²SCAN+rVV10 single point with band energies, 2 runs (68 atoms, 72 k-points, spin-polarised): 97 s (bands at 78 k-points) and 3.8 min (bands at 38 k-points) on 16 vCPUs.", "Together these used 5.2 vCPU-hours."]}}